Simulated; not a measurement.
{"formula": "NiAsO4·H2O", "space_group": "C2/c", "property": "orbital make-up of the electronic states", "method": {"name": "r²SCAN+U (U = 2.4 eV on Ni), with Löwdin's projections of the states", "program": "our DFT code", "known_error": "In our tests on eleven compounds of Cr to Ni, VASP's U, which acts on other orbitals than our DFT code's, gave the d states 1 to 9 points more of the valence edge, in one made the lowest empty state another band's, and moved the d states' centre up by up to 0.4 eV and the anion's p down by up to 0.6 in the five where those were compared, while another choice of orbitals often changes a share by 10 to 60% of itself."}, "notes": ["Our DFT code projects the states on free atoms' orbitals, made orthogonal by Löwdin's method, and our own script averages over energy, so counts and shares are approximate.", "A shell's centre is the mean energy of the middle 80% of its filled states, over all its element's atoms, and its marks are the means around their 10% and 90% points. Its count includes its share of the bonds, so a formally empty shell has one too.", "What a shell has below the lowest energy that is counted, as in the 2s bands of N, O and F, is left out, so its count can be short.", "Energies are from the valence-band top, and states are counted down to −12 eV, or −17 for As 4s. A shell may have gaps between its marks, so its centre is a mean and needn't be a level. Weight in a distant band can pull a mark far out, and the centre too.", "The U lowers the filled states of the shell that it acts on and raises the empty ones, so these figures depend on its size.", "The shares of the highest filled and the lowest empty state are means over any states that are degenerate with them. Those within 0.3 eV can differ, since a flatter band nearby can outweigh that state.", "The rest of the states lies in shells that aren't named, such as most elements' outer s, or in no orbital, as between the atoms. Most metals' empty p shells aren't projected on, so their neighbours' counts and shares take in part of that weight.", "The remaining notes are on the crystal's structure and ground state.", "In our tests on oxides, the gap in r²SCAN with a U missed measured ones by 0.5 eV on average, and was about as often too wide as too narrow.", "r²SCAN+U can choose the wrong magnetic order, or give one to a crystal that really has none."], "caution": "The crystal's structure or ground state is in some doubt; see the notes after the results.", "values": {"filled_shells": {"Ni 3d": {"electrons_per_atom": 8.0, "centre_eV": -3.22, "lower_mark_eV": -5.5, "upper_mark_eV": -1.0}, "H 1s": {"electrons_per_atom": 0.4, "centre_eV": -7.1, "lower_mark_eV": -8.1, "upper_mark_eV": -4.0}, "As 4s": {"electrons_per_atom": 0.5, "centre_eV": -8.74, "lower_mark_eV": -9.1, "upper_mark_eV": -5.7}, "As 4p": {"electrons_per_atom": 1.2, "centre_eV": -4.74, "lower_mark_eV": -6.2, "upper_mark_eV": -1.9}, "O 2p": {"electrons_per_atom": 5.0, "centre_eV": -2.93, "lower_mark_eV": -6.8, "upper_mark_eV": -0.6}}, "shares_within_0.3_eV_of_the_valence_band_top_percent": {"O 2p": 87, "Ni 3d": 12, "the rest": 1}, "shares_within_0.3_eV_of_the_conduction_band_bottom_percent": {"O 2p": 54, "Ni 3d": 38, "As 4p": 2, "As 4s": 1, "the rest": 5}, "shares_of_the_highest_filled_state_percent": {"O 2p": 92, "Ni 3d": 7, "the rest": 1}, "shares_of_the_lowest_empty_state_percent": {"O 2p": 53, "Ni 3d": 38, "As 4p": 2, "As 4s": 1, "the rest": 5}}, "structure": {"cell": {"a": 6.831, "b": 7.812, "c": 7.265, "beta": 113.26}, "sites": [["Ni", "4c", 0.25, 0.25, 0], ["H", "8f", 0.0783, 0.0455, 0.6933], ["As", "4e", 0, 0.432, 0.25], ["O", "4e", 0, 0.8778, 0.25], ["O", "8f", 0.0207, 0.3097, 0.0673], ["O", "8f", 0.2271, 0.4511, 0.8518]], "relaxed_in": "r²SCAN+U (U = 2.4 eV on Ni)", "starting_structure": "a calculated one from the Open Quantum Materials Database"}, "ground_state": {"method": "r²SCAN+U", "program": "our DFT code", "energy_above_hull_meV_per_atom": 65, "magnetic_order": "antiferromagnetic"}, "notes_on_the_results": {"notes": ["The remaining notes are on the crystal's structure and ground state.", "The electrons with a U may settle in several states, and this is the lowest that a search found in this cell."]}, "run_times": {"this_property": ["Our DFT code, r²SCAN+U single point with density of states (18 atoms, 180 k-points, 1,296-point k-mesh for the density of states, spin-polarised): 2.9 min on 16 vCPUs (Intel Xeon)."]}}